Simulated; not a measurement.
{"formula": "Tl2HfI4Br2", "space_group": "C2/m", "property": "spin–orbit splittings at the band edges", "method": {"name": "r²SCAN with spin–orbit coupling", "program": "dft", "known_error": "In our tests on 11 semiconductors with no atom heavier than tellurium, r²SCAN's split-off energies were typically 5% under the measured ones (in Carrier and Wei, arXiv:cond-mat/0403409), while its gaps are usually too narrow, and its spin splittings have had only one test against measurement (Sakano et al., arXiv:1205.3005)."}, "notes": ["The bands, and so the gap, were made self-consistent with spin–orbit coupling, with no atom moved.", "The crystal has an inversion, which with time reversal keeps every level twofold, so no band's spins are split.", "Coordinates of k are in the reciprocal axes of the conventional cell.", "The remaining notes are on the crystal's structure and ground state.", "The gap of a halide in r²SCAN+rVV10 is typically 25 to 35% too narrow, by our tests.", "With spin–orbit coupling a gap in r²SCAN+rVV10 is usually too narrow, so it needn't be nearer the real one than the gap without."], "values": {"r²SCAN_gap_without_the_coupling_eV": 2.39, "r²SCAN_gap_with_the_coupling_eV": 2.25, "valence_top_at": "near k = (0.33, 0, 0)", "conduction_bottom_at": "Γ", "valence_spin_splitting_meV": 0, "valence_spin_splitting_coefficient_α_eV_Å": 0, "conduction_spin_splitting_meV": 0, "conduction_spin_splitting_coefficient_α_eV_Å": 0}, "structure": {"cell": {"a": 13.029, "b": 7.99, "c": 8.038, "beta": 128.49}, "sites": [["Tl", "4i", 0.2472, 0, 0.7599], ["Hf", "2a", 0, 0, 0], ["I", "8j", 0.0404, 0.2504, 0.2874], ["Br", "4i", 0.2471, 0, 0.1814]], "relaxed_in": "r²SCAN+rVV10", "starting_structure": "a calculated one from the Alexandria database"}, "ground_state": {"method": "r²SCAN+rVV10", "program": "dft", "energy_above_hull_meV_per_atom": 13, "magnetic_order": "none"}, "notes_on_the_results": {"notes": ["Without the coupling, neither edge is a threefold level that lies clear of the other bands, so no split-off energy is given."]}, "run_times": {"this_property": ["r²SCAN single point, 2 runs (9 atoms): 12 s (3×3×3 k-mesh) and 32 s (5×5×5 k-mesh) on 4 vCPUs (Intel Xeon).", "r²SCAN single point with band energies, 3 runs (9 atoms, 3×3×3 k-mesh): from 18 s (bands at 15 k-points) to 40 s (bands at 68 k-points) on 4 vCPUs (Intel Xeon), summing to 79 s.", "r²SCAN+SOC single point with band energies (9 atoms, 3×3×3 k-mesh, with a search for the band edges over many further k-points): 6 s on 16 vCPUs (AMD EPYC).", "Together these used 9.8 vCPU-minutes."]}}